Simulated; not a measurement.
{"formula": "SrB6", "space_group": "Pm-3m", "property": "relaxed structure and ground state", "method": {"name": "r²SCAN", "program": "dft", "in_general": "The crystal is relaxed with density functional theory in a plane-wave PAW code, using r²SCAN, a meta-GGA functional, with spin. DFT starts from a learned potential's guess (PET-MAD or PET-OMat) where that lies near the starting structure, and from the starting structure too where the guess goes far. A few collinear magnetic orders are tried wherever a moment survives, and the relaxation keeps the starting symmetry unless such an order lowers it. All this is at 0 K, for perfectly ordered crystals, without zero-point energy, spin–orbit coupling, a Hubbard U or long-range dispersion forces."}, "structure": {"cell": {"a": 4.189}, "sites": [["Sr", "1a", 0, 0, 0], ["B", "6f", 0.2035, 0.5, 0.5]], "relaxed_in": "r²SCAN", "starting_structure": "a measured one from the Crystallography Open Database", "before_relaxation": {"space_group": "Pm-3m", "cell": {"a": 4.19}, "sites": [["Sr", "1a", 0, 0, 0], ["B", "6f", 0.207, 0.5, 0.5]]}}, "values": {"volume_Å3_per_atom": 10.5, "density_g_per_cm3": 3.44, "formation_energy_eV_per_atom": -0.527, "cohesive_energy_eV_per_atom": 6.09, "band_gap_eV": 0.0, "magnetic_order": "none"}, "measured": ["Measured at an unlisted temperature: a = 4.190 Å (Wyckoff, The Structure of Crystals, supplement to the second edition, 1935; COD 5910016). Cells that old were often given in kX units, and so may be 0.2% too short. The relaxed volume is 0.1% smaller. In the measured cell, the relaxed fractional coordinates put every atom within 0.02 Å of its measured place."], "notes_on_the_results": {"notes": ["Relaxed SrB₆: space group Pm-3m, 7 atoms in the primitive cell, 10.50 Å³ per atom, 3.44 g/cm³", "Neighbours: Sr has 24 B at 3.08 Å. B has 5 B (1 at 1.70 and 4 at 1.76 Å) and 4 Sr at 3.08 Å.", "Formation energy: −0.527 eV per atom, from fcc Sr (space group Fm-3m, ferromagnetic in r²SCAN, unlike the real metal; the moments lower it by about 8 meV per atom) and α-rhombohedral B (space group R-3m).", "Magnetism: no moments survive from a start with parallel spins.", "Band gap (r²SCAN): none, or under 0.05 eV, as the valence and conduction bands touch or nearly do. They are at most 0.02 eV apart, and the search goes no further. The density of states at the Fermi level, averaged over about 0.1 eV, is under 0.02 per eV per atom."]}, "run_times": {"this_calculation": ["The learned potential PET-MAD, first guess at the structure, which DFT may not use (7 atoms): 11 s on 4 vCPUs (Intel Xeon).", "r²SCAN single point, 4 runs (7 atoms): from 3 s (256 k-points, light settings) to 12 s (256 k-points, spin-polarised, light settings) on 4 vCPUs, summing to 24 s.", "r²SCAN relaxation (7 atoms, 500 k-points, 7 steps): 5 s on 4 vCPUs (Intel Xeon 6975P-C).", "r²SCAN single point with band energies, 4 runs (7 atoms, 500 k-points): from 2 s (bands at 10 k-points) to 6 s (bands at 339 k-points) on 4 vCPUs, summing to 15 s.", "Together these used 3.7 vCPU-minutes."]}}